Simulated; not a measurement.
{"formula": "K7Au3O2", "space_group": "I4/mmm", "property": "electric field gradients and quadrupole couplings", "method": {"name": "r²SCAN", "program": "dft", "known_error": "These runs use's own PAW data, which differ from the ground state's."}, "notes": ["The gradients are for atoms at rest. Vzz is the tensor's principal value of largest size. A coupling is the size of eQVzz/h, for the isotope's tabulated quadrupole moment Q (Stone, IAEA, INDC(NDS)-0833, 2021). A site's number counts its element's sites in the structure's order.", "Spin–orbit coupling is left out, which can move the gradients at and beside Au. In our tests it moved some heavy elements' by next to nothing, and Bi's in Bi₂Se₃ by over half.", "The remaining notes are on the crystal's structure and ground state.", "In an intermetallic compound, boride, carbide or silicide of a transition metal, the gap in r²SCAN can be too wide as well as too narrow."], "values": {"sites": {"K1": {"Vzz_1e21_V_per_m2": -8.22, "asymmetry": 0.0, "isotope": "39K", "quadrupole_coupling_size_MHz": 12.0, "highest_NQR_line_MHz": 5.99}, "K2": {"Vzz_1e21_V_per_m2": -4.46, "asymmetry": 0.0, "isotope": "39K", "quadrupole_coupling_size_MHz": 6.5, "highest_NQR_line_MHz": 3.25}, "K3": {"Vzz_1e21_V_per_m2": -8.39, "asymmetry": 0.05, "isotope": "39K", "quadrupole_coupling_size_MHz": 12.2, "highest_NQR_line_MHz": 6.12}, "Au1": {"Vzz_1e21_V_per_m2": -0.99, "asymmetry": 0.0, "Vzz_axis": "along c", "isotope": "197Au", "quadrupole_coupling_size_MHz": 13.1, "highest_NQR_line_MHz": 6.55}, "Au2": {"Vzz_1e21_V_per_m2": 0.37, "asymmetry": 0.0, "Vzz_axis": "along c (towards a neighbouring K)", "isotope": "197Au", "quadrupole_coupling_size_MHz": 4.84, "highest_NQR_line_MHz": 2.42}, "O": {"Vzz_1e21_V_per_m2": 0.62, "asymmetry": 0.0, "isotope": "17O", "quadrupole_coupling_size_MHz": 0.382, "highest_NQR_line_MHz": 0.114}}}, "structure": {"cell": {"a": 5.206, "c": 26.948}, "sites": [["K", "2a", 0, 0, 0], ["K", "4e", 0, 0, 0.1922], ["K", "8g", 0, 0.5, 0.0957], ["Au", "2b", 0, 0, 0.5], ["Au", "4e", 0, 0, 0.317], ["O", "4e", 0, 0, 0.0978]], "relaxed_in": "r²SCAN", "starting_structure": "a calculated one from the Alexandria database"}, "ground_state": {"method": "r²SCAN", "program": "dft", "energy_above_hull_meV_per_atom": 20, "magnetic_order": "none"}, "notes_on_the_results": {"notes": ["By Löwdin's projections in the DFT code, Au1's d orbitals hold 9.96 electrons, and dxy + dx²−y² − (dxz + dyz)/2 − dz² is 0.00, with z along the axis of Vzz; Au2's d orbitals hold 9.96 electrons, and dxy + dx²−y² − (dxz + dyz)/2 − dz² is 0.00, with z along the axis of Vzz. These counts move charge from anions to cations, so they compare only between sites with like neighbours, and to about 0.03 electron. A positive imbalance makes Vzz more positive, but uneven p orbitals, which aren't counted, often outweigh it.", "The gradient at Au1 and Au2 is less sure than the known error says. Those of linear gold(I) were 11 to 38% too small, and those of square-planar gold(III) up to 1.9 mm/s off, most of all where the measured one is near zero."]}, "run_times": {"this_property": ["r²SCAN single point with electric field gradients (12 atoms, 100 k-points): 28 s on 4 vCPUs (Intel Xeon).", "r²SCAN single point (12 atoms, 100 k-points): 28 s on 4 vCPUs (Intel Xeon).", "Together these used 3.7 vCPU-minutes."]}}